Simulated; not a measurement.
{"material": "amorphous La₂Si₂O₇", "defect": "interstitial K", "method": "These results are calculated by density functional theory, in the hybrid HSE06 unless a key names another functional. The film is modelled by 6 periodic cells, with no surface, which were chosen from 8 for a low energy, a wide gap and few dangling bonds. First the learned potential PET-MAD-S 1.6 quenched them from the melt at about 70 K/ps, with springs to keep hot anions from pairing. r²SCAN then aged each by keeping whichever of over 100 local disturbances lowered it, and r²SCAN+rVV10 relaxed it to zero stress. Plain r²SCAN then relaxed its atoms once more. Each site is a random hollow of a cell. The film only relaxes about the defect, and isn't melted or annealed with it, so an impurity that was there during growth may be bonded otherwise. The search can move the defect by a bond or more, and to another place at each charge. Our plane-wave PAW DFT code relaxed each charge at fixed volume and spin, first in r²SCAN (500 eV) from distorted starts and from the neighbouring charges' structures, and then in HSE06 (450 eV) from the best of those, at Γ. Spin–orbit coupling and zero-point motion are left out. Charged cells have Kumagai and Oba's correction, and vertical levels that of Gake et al., both in our own code, with the film's dielectric constants from perturbation theory in r²SCAN, at Γ in one to three of its cells.", "known_error": "In our tests, mostly on vacancies, H and main-group guests in oxides and nitrides, a site's thermodynamic level in HSE06 moved by 0.05 eV in VASP at the same structures (root mean square), by 0.2 in a cell four times as large, and by 0.2 with 60% more starts, which moved a mean of six sites by 0.1. Most hardly moved, and a few by 1 eV or more. Those starts moved HSE06's vertical levels by 0.4 eV, and formation energies in both HSE06 and r²SCAN by 0.2, apart from two sites in Si₃N₄. Where we compared them, HSE06's gaps of such cells lay from about 1.5 eV under measured ones (SiO₂ and AlN) to about 1 over (Nb₂O₅), so whether a level near an edge is in a real film's gap isn't settled.", "check_against_measurements": "In HSE06, eleven vertical levels in amorphous oxides were 0.9 eV from measured absorption, photoemission and detrapping energies (root mean square), which misses our bar of 0.6, though an absorption also has the attraction that these leave out. The error in a change was 1.2 eV, against 2.1 for predicting none. HSE06's thermodynamic levels in two silicate glasses failed against redox potentials in melts: under 80% of pairs were in order, and changes were worse than predicting none. A melt compensates each charge and these cells don't, and the errors follow the defect's charge, by about 1 eV for each unit.", "definitions": "A level is the Fermi level at which two relaxed charges are equal in energy, whatever barrier lies between them. A vertical level keeps the atoms of its first charge, and has no attraction between electron and hole. Each method's edges are its own highest filled and lowest empty levels of the same cell with nothing added. They can be tail states, and they and the film's own traps can lie on the miscoordinated atoms that a fast quench leaves. U is the level at which a charge gains an electron less that at which it loses one. It is given only at sites where every carrier is on or beside the defect, and the spin on the K changes in both steps with no bond between anions made or broken, so its mean needn't be the difference of the mean levels. A carrier counts as spread if under about half of it lies in a sphere of 15 atoms' volume. So small a cell can't hold a shallow, hydrogen-like state. A state with no unpaired electron is spin-restricted. Each method has its own state of each charge, which is the lowest that it found, except that one with a spread carrier has to be 0.7 eV lower to count, and one with a carrier trapped elsewhere 0.5 eV. Charges that weren't tried can be lower, as the film itself can trap further carriers. A bond is any contact within 0.45 Å of the covalent radii's sum that no third atom bridges at over 80°. Formation energies have the Fermi level at the method's own valence edge, and exchange atoms with bcc K. They leave out what the glass itself gained, where undoing the defect shows a gain. If the K held all the change, its formal valence would be the charge. An atom's spin or share is that in its Voronoi cell.", "charges_tried": ["+1", "0"], "site": "4 of 6", "place_angstrom": [2.8, 5.51, 5.86], "the_host_cells_atoms_by_number_of_bonds_in_r2scan": {"La": {"7": 9, "8": 11}, "O": {"2": 6, "3": 37, "4": 27}, "Si": {"4": 20}}, "structure_before_relaxing_made_from_the_r2scan_host": {"lattice_angstrom": [[11.594, 0.433, 0.045], [0.423, 11.785, 0.27], [0.039, 0.266, 11.547]], "positions_angstrom": {"La1": [11.69, 1.93, 10.13], "La2": [5.4, 6.69, 3.81], "La3": [5.54, 3.78, 9.03], "La4": [1.68, 7.11, 2.46], "La5": [2.42, 5.55, 10.55], "La6": [10.77, 10.12, 4.49], "La7": [8.14, 5.8, 6.64], "La8": [7.86, 1.91, 0.59], "La9": [6.94, 9.87, 1.71], "La10": [2.31, 8.51, 5.87], "La11": [8.22, 9.17, 9.61], "La12": [11.23, 7.42, 8.13], "La13": [4.3, 11.31, -0.35], "La14": [8.88, 5.69, 10.52], "La15": [5.72, 9.76, 6.34], "La16": [11.24, 1.86, 6.17], "La17": [9.52, 6.13, 2.95], "La18": [7.69, 0.69, 6.08], "La19": [2.5, 3.75, 3.77], "La20": [3.79, 1.37, 6.9], "O21": [11.83, 5.57, 4.06], "O22": [1.17, 5.06, 8.59], "O23": [5.04, 6.18, 0.65], "O24": [7.42, 1.89, 9.53], "O25": [5.51, 12.78, 9.32], "O26": [6.96, 2.61, 4.5], "O27": [6.04, 2.8, 6.89], "O28": [5.96, 5.86, 8.06], "O29": [0.39, 9.15, 11.38], "O30": [3.55, 8.46, 3.29], "O31": [6.94, 7.68, 5.48], "O32": [5.33, 1.5, 0.43], "O33": [8.02, 8.3, 3.1], "O34": [1.81, 0.94, 11.66], "O35": [9.4, 1.95, 4.73], "O36": [0.67, 3.67, 10.91], "O37": [2.05, 1.39, 5.09], "O38": [5.17, 3.83, 1.8], "O39": [0.91, 8.43, 4.11], "O40": [6.08, 4.99, 5.26], "O41": [8.93, 7.01, 8.53], "O42": [1.37, 4.0, 6.07], "O43": [10.89, 7.77, 1.8], "O44": [10.59, 5.49, 6.58], "O45": [0.71, 11.15, 8.43], "O46": [10.34, 11.55, 6.72], "O47": [8.82, 4.54, 4.57], "O48": [3.11, 2.29, 1.72], "O49": [8.54, 3.02, 2.39], "O50": [0.53, 2.5, 1.81], "O51": [6.31, 8.57, 8.31], "O52": [4.29, 7.69, 7.0], "O53": [1.46, 4.9, 1.29], "O54": [5.73, 9.53, 3.85], "O55": [9.49, 2.04, 7.83], "O56": [4.49, 10.74, 1.95], "O57": [4.0, 3.8, 10.99], "O58": [3.32, 5.77, 3.69], "O59": [3.26, 3.56, 8.01], "O60": [9.45, 9.68, 0.51], "O61": [6.91, 4.52, 11.41], "O62": [11.02, 10.83, 2.35], "O63": [8.01, 4.22, 8.55], "O64": [0.96, 11.17, 5.2], "O65": [8.16, 10.04, 5.28], "O66": [7.0, 11.34, 10.95], "O67": [2.44, 0.51, 9.03], "O68": [9.53, 3.19, 10.31], "O69": [7.12, 7.39, 10.9], "O70": [3.52, 10.73, 4.56], "O71": [10.12, 7.74, 10.82], "O72": [5.87, 11.94, 6.24], "O73": [5.31, 8.88, 0.04], "O74": [7.66, 11.35, 8.43], "O75": [1.63, 0.33, 2.7], "O76": [1.45, 7.59, 9.46], "O77": [4.32, 2.97, 4.97], "O78": [2.56, 7.76, 11.76], "O79": [3.18, 10.48, 7.41], "O80": [0.26, 9.03, 6.87], "O81": [9.88, 0.77, 11.46], "O82": [1.09, 6.57, 6.18], "O83": [2.54, 9.91, 10.04], "O84": [10.27, 9.83, 8.85], "O85": [8.49, 11.58, 1.96], "O86": [7.05, 5.7, 2.22], "O87": [4.61, 7.21, 9.77], "O88": [10.37, 4.9, 1.03], "O89": [0.79, 2.45, 7.99], "O90": [9.53, 7.72, 5.08], "Si91": [0.27, 3.86, 0.87], "Si92": [10.62, 8.49, 0.39], "Si93": [7.01, 12.23, 9.6], "Si94": [9.93, 11.14, 1.26], "Si95": [1.67, 3.8, 7.73], "Si96": [8.14, 8.49, 4.73], "Si97": [11.13, 10.62, 7.77], "Si98": [1.75, 8.6, 10.66], "Si99": [2.35, 10.9, 8.71], "Si100": [4.25, 9.9, 3.3], "Si101": [8.48, 3.08, 3.99], "Si102": [5.8, 3.42, 5.39], "Si103": [5.27, 7.3, 8.23], "Si104": [6.13, 5.0, 1.11], "Si105": [5.52, 7.63, 11.11], "Si106": [1.83, 0.02, 4.26], "Si107": [8.7, 2.83, 8.96], "Si108": [11.91, 5.7, 5.68], "Si109": [1.73, 1.4, 1.53], "Si110": [4.41, 2.76, 0.8], "K111": [2.8, 5.51, 5.86]}}, "gap_in_hse06_ev": 5.71, "gap_in_r2scan_ev": 4.49, "levels": [{"charges": "+1/0", "above_valence_edge_in_hse06_ev": 4.88, "below_conduction_edge_in_hse06_ev": 0.83, "above_valence_edge_in_r2scan_ev": 3.96, "notes_on_hse06": ["Here a carrier lies mainly on the film's atoms beyond the defect's first neighbours at charge 0, in a trap that the film has anyway or that the defect made."]}], "states_in_hse06": [{"charge": "+1", "unpaired_electrons": 0, "lowest_of_the_charges_tried_at_fermi_levels": "below 4.88 eV", "formation_energy_in_r2scan_ev": -3.9, "correction_included_in_hse06_ev": 0.28, "bonds_of_the_added_K": "O at 2.54, O at 2.62, O at 2.69, O at 2.70, O at 2.71, O at 2.73, O at 2.76, O at 2.90 Å", "unpaired_electrons_tried_in_either_method": [0], "starts": {"HSE06": 2, "r²SCAN": 7}, "largest_force_ev_per_angstrom": 0.015, "relaxed_positions_of_atoms_that_moved_over_0.15_angstrom": {"La2": [5.48, 6.71, 3.63], "La10": [2.28, 8.7, 5.87], "O28": [5.77, 5.85, 8.06], "O33": [7.9, 8.23, 3.03], "O52": [4.26, 7.84, 7.11], "O55": [9.36, 2.08, 7.7], "K111": [3.68, 5.47, 6.4]}}, {"charge": "0", "unpaired_electrons": 1, "carriers": "some trapped elsewhere in the film", "lowest_of_the_charges_tried_at_fermi_levels": "above 4.88 eV", "formation_energy_in_r2scan_ev": 0.06, "bonds_of_the_added_K": "O at 2.52, O at 2.62, O at 2.64, O at 2.72, O at 2.76, O at 2.76, O at 2.79, O at 2.92 Å", "atoms_with_most_spin": [{"atom": "La15", "spin": 0.25, "from_the_added_atom_angstrom": 4.5, "bonds": "O at 2.25, O at 2.44, O at 2.47, O at 2.53, O at 2.59, O at 2.86, O at 2.88, O at 3.04 Å"}, {"atom": "La2", "spin": 0.19, "from_the_added_atom_angstrom": 3.5, "bonds": "O at 2.34, O at 2.53, O at 2.53, O at 2.57, O at 2.60, O at 2.72, O at 2.83, O at 2.94 Å"}, {"atom": "La10", "spin": 0.18, "from_the_added_atom_angstrom": 3.4, "bonds": "O at 2.23, O at 2.35, O at 2.37, O at 2.50, O at 2.55, O at 2.74, O at 3.00 Å"}], "unpaired_electrons_tried_in_either_method": [1], "starts": {"HSE06": 2, "r²SCAN": 16}, "largest_force_ev_per_angstrom": 0.029, "relaxed_positions_of_atoms_that_moved_over_0.15_angstrom": {"La2": [5.38, 6.84, 3.64], "La15": [5.59, 9.55, 6.29], "La18": [7.59, 0.51, 5.96], "O23": [5.16, 6.24, 0.88], "O28": [5.82, 5.83, 8.13], "O30": [3.58, 8.49, 2.88], "O33": [7.91, 8.22, 3.03], "O35": [9.34, 1.94, 4.87], "O52": [4.1, 7.76, 7.42], "O55": [9.71, 2.02, 8.07], "O56": [4.54, 10.88, 1.94], "O65": [8.17, 10.04, 5.12], "O70": [3.43, 10.65, 4.46], "O72": [5.8, 11.79, 6.22], "O86": [7.19, 5.57, 2.26], "O87": [4.68, 7.18, 10.0], "Si103": [5.25, 7.31, 8.45], "Si105": [5.59, 7.65, 11.29], "K111": [3.71, 5.5, 6.38]}}]}